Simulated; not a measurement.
{"formula": "SrCoIn5", "space_group": "P4/mmm", "property": "magnetic moments under pressure", "method": {"name": "r²SCAN, from cells of slightly less and more volume with the shape and atoms relaxed, at 0 K", "program": "dft", "known_error": "In our tests of r²SCAN on three strongly magnetic metals, the net moment's fall with pressure was within 12% of the measured one in two of them, but three times too small in YFe₂, and in 29 crystals whose d ln m/d ln V was 1 or more, another meta-GGA found no magnetic order in half, and typically differed by a factor of two in the rest."}, "notes": ["The remaining notes are on the crystal's structure and ground state.", "r²SCAN puts the magnetic metals Cr, Fe and Co too low in energy beside many of their compounds, so one that has been made can seem unstable, most of all where that element is among its competing phases."], "caution": "The crystal's structure or ground state is in some doubt; see the notes after the results.", "structure": {"cell": {"a": 4.667, "c": 7.676}, "sites": [["Sr", "1a", 0, 0, 0], ["Co", "1b", 0, 0, 0.5], ["In", "1c", 0.5, 0.5, 0], ["In", "4i", 0, 0.5, 0.3118]], "relaxed_in": "r²SCAN", "starting_structure": "a calculated one from the Alexandria database"}, "values": {"log_moment_slope_with_log_volume": 2.88, "hydrostatic_bulk_modulus_GPa": 51.0}, "ground_state": {"method": "r²SCAN", "program": "dft", "energy_above_hull_meV_per_atom": 89, "magnetic_order": "antiferromagnetic"}, "notes_on_the_results": {"notes": ["With 2% less and more volume (steps of 0.02 in ln V), and the shape and atoms relaxed, in the same magnetic order, the pressure changes by +1.07 and −0.97 GPa, which is a bulk modulus of 51.0 GPa. Each 1% of volume changes a by 0.34% and c by 0.32%.", "The integral of the spin density's size, which is 0.24 μB per atom, changes by −6.09% when squeezed and by +5.41% when stretched, so d ln m/d ln V is 2.88.", "The remaining notes are on the crystal's structure and ground state.", "Only some starts reach its moments, and DFT often gives such a metal moments that the real one lacks, so this one's may not be real."]}, "run_times": {"this_property": ["r²SCAN relaxation in a fixed cell, 5 runs (14 atoms, 256 k-points, spin-polarised): from 26 s (2 steps) to 43 s (3 steps) on 16 vCPUs (Intel Xeon), summing to 2.9 min."]}}